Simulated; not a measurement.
{"material": "amorphous Si₉₅Na₅ oxide", "family": "silicate glasses and oxynitrides", "design": {"base": "Si", "second": "Na", "second_percent": 5, "third": null, "third_percent": 0, "fourth": null, "fourth_percent": 0, "nitrogen": 0}, "nominal_atomic_percent": {"Na": 1.71, "O": 65.81, "Si": 32.48}, "method": "One cell of this glass, which learned potentials quenched from the melt and DFT then relaxed. One cell's values scatter about the glass's. Springs kept the hot anions from pairing. So fast a quench leaves more disorder than a real glass has, and the composition may really crystallise or unmix. VASP then calculated the cells in r²SCAN+rVV10 at one k-point, without spin. A cell counts as relaxed if no force is over 0.15 eV/Å. A learned potential proposes how the ions follow a strain or a field, and directions in which it slides are pinned. That can leave one cell's modulus a fifth too high. The moduli are Voigt's averages, an upper bound. Neighbours are counted within 1.32 times the cation's usual distance to its three nearest anions, and their means are over the cations. The mean bond length averages each kind of bond's median. The formation energy is from the elements' crystals and molecules, whose runs had their own cutoff and k-meshes, with no correction. The electrons' responses are plain r²SCAN's. The spectrum is of independent electrons on a finer mesh, with the empty bands raised by HSE06's shift. Tauc's line is fitted where α is 30,000 to 200,000 per cm, and no gap is given where it ends well below the cells' lowest transitions. The index is at 633 nm, from ε∞ in a finite field, with that spectrum's dispersion.", "check_against_measurements": {"summary": "Against measurements on dense films and bulk glasses of oxides and oxynitrides, this method's mean error, and its root-mean-square error in a change, were: density 1% low and 5% (45 cases); Young's modulus 18% low and 21% (29 cases); index 1% high and 3% (34 cases); dielectric constant κ 3% low and 37% (76 cases); Tauc gap 13% low and 23% (31 cases, and 1 with no value). Over amorphous materials of all sorts, they were 1% high and 2% for 50 bond lengths, and 1% high and 13% for 53 coordination numbers. No formation energy or thermal conductivity was compared.", "properties": {"density": {"bar": "met", "least_change_taken_as_resolved": "12%"}, "Young's modulus": {"bar": "missed, with an error in a change of 21% (23% among films), against a bar of 11% and 64% for predicting no change", "least_change_taken_as_resolved": "26%"}, "refractive index": {"bar": "missed, with an error in a change of 4.1% among films, against a bar of 3.5% and 19% for predicting no change", "least_change_taken_as_resolved": "7%"}, "dielectric constant κ": {"bar": "missed, with an error in a change of 37% (45% among films), against a bar of 15% and 90% for predicting no change", "least_change_taken_as_resolved": "57%"}, "Tauc gap": {"bar": "missed, with an error in a change of 23%, against a bar of 9% and 39% for predicting no change", "least_change_taken_as_resolved": "26%"}, "mean bond length": {"bar": "missed, with an error in a change of 2.7% among films, against a bar of 2% and 22% for predicting no change", "least_change_taken_as_resolved": "4%"}, "mean coordination number": {"bar": "missed, with an error in a change of 13% (15% among films), against a bar of 10% and 69% for predicting no change", "least_change_taken_as_resolved": "17%"}}}, "atoms_in_the_cell": {"Na": 2, "O": 65, "Si": 32}, "density_g_per_cm3": 2.416, "youngs_modulus_gpa": 80.245, "mean_coordination": 4.029, "mean_bond_length_angstrom": 1.686, "formation_energy_ev_per_atom": -2.953, "static_dielectric_constant": 4.583, "refractive_index": 1.504, "tauc_gap_ev": 7.535, "bulk_modulus_gpa": 44.787, "shear_modulus_gpa": 33.397, "electronic_dielectric_constant": 2.236, "hse06_gap_between_levels_at_gamma_ev": 5.457, "failures": [], "structure_from_the_learned_potential": {"cubic_cell_side_angstrom": 11.119, "positions_angstrom": {"Na": [[9.267, 0.68, 2.876], [9.567, 2.543, 8.038]], "O": [[3.624, 7.074, 9.403], [9.921, 0.598, 7.242], [7.691, 1.444, 9.488], [3.021, 5.039, 0.05], [2.01, 8.983, 4.661], [3.765, 0.185, 0.083], [10.196, 7.395, 1.266], [8.305, 5.337, 8.838], [4.738, 6.061, 7.416], [6.599, 10.759, 10.99], [5.505, 0.303, 2.058], [3.229, 6.095, 5.378], [7.293, 3.833, 10.627], [10.1, 2.161, 1.59], [2.768, 0.534, 8.857], [11.053, 3.146, 5.806], [2.017, 2.593, 4.217], [7.968, 9.83, 9.041], [4.598, 1.334, 7.088], [3.984, 10.445, 4.004], [1.964, 1.717, 6.687], [10.654, 4.071, 3.421], [0.199, 0.708, 4.921], [3.08, 10.449, 6.555], [8.165, 6.735, 2.691], [1.049, 0.481, 10.895], [5.478, 5.712, 2.022], [4.43, 8.428, 5.632], [4.516, 1.835, 3.902], [6.729, 3.924, 3.647], [8.649, 9.26, 2.241], [1.031, 7.649, 8.178], [6.547, 2.939, 6.11], [3.871, 7.453, 0.733], [6.129, 8.267, 1.935], [8.937, 10.655, 4.935], [8.454, 7.667, 7.625], [10.813, 8.443, 3.609], [11.001, 9.964, 1.44], [9.413, 11.068, 10.791], [3.154, 2.918, 1.832], [1.979, 5.335, 7.387], [0.179, 9.377, 9.992], [2.522, 2.548, 10.53], [5.57, 1.986, 11.032], [8.74, 2.389, 4.458], [5.812, 3.093, 8.595], [7.933, 6.399, 0.132], [7.207, 8.705, 4.301], [8.71, 4.511, 5.434], [7.067, 9.743, 6.64], [10.935, 9.485, 6.047], [3.963, 7.482, 3.263], [5.887, 5.899, 9.787], [10.455, 5.756, 7.461], [0.633, 7.01, 5.641], [0.883, 4.002, 1.101], [9.548, 4.796, 1.266], [4.04, 3.778, 6.659], [6.454, 0.12, 4.502], [4.104, 4.305, 3.742], [1.433, 7.145, 10.748], [5.716, 6.161, 4.611], [5.97, 8.169, 8.457], [10.101, 7.092, 9.641]], "Si": [[10.254, 10.974, 5.923], [5.125, 0.379, 3.615], [10.219, 8.751, 2.153], [1.055, 2.01, 5.391], [9.005, 6.278, 1.347], [10.948, 10.556, 11.036], [9.908, 3.587, 4.739], [4.872, 7.237, 1.947], [4.361, 7.065, 4.772], [7.435, 10.092, 5.119], [0.426, 7.832, 9.677], [0.787, 6.428, 7.135], [7.362, 8.838, 7.937], [2.361, 3.645, 0.6], [5.54, 4.989, 3.473], [7.547, 3.425, 4.947], [7.355, 5.371, 10.164], [2.958, 6.623, 10.81], [5.26, 2.804, 7.1], [6.579, 2.573, 9.927], [3.093, 0.745, 7.308], [2.527, 0.928, 10.402], [10.563, 3.621, 1.806], [7.946, 11.041, 10.089], [3.393, 2.896, 3.425], [9.318, 6.497, 8.352], [5.324, 0.48, 0.471], [7.506, 8.224, 2.796], [5.086, 6.856, 8.769], [3.476, 5.289, 6.75], [0.518, 8.491, 4.998], [3.369, 9.603, 5.228]]}}, "structure_relaxed_by_dft": {"cubic_cell_side_angstrom": 11.091, "positions_angstrom": {"Na": [[9.211, 0.685, 2.855], [9.65, 2.519, 8.166]], "O": [[3.585, 7.091, 9.377], [9.941, 0.597, 7.259], [7.67, 1.441, 9.468], [3.009, 5.038, 0.049], [2.016, 8.929, 4.645], [3.748, 0.168, 0.107], [10.163, 7.404, 1.247], [8.226, 5.352, 8.807], [4.708, 6.013, 7.417], [6.575, 10.719, 10.961], [5.504, 0.31, 2.063], [3.218, 6.059, 5.367], [7.265, 3.831, 10.61], [10.016, 2.151, 1.507], [2.791, 0.51, 8.841], [11.037, 3.156, 5.805], [2.009, 2.607, 4.213], [7.948, 9.792, 9.021], [4.611, 1.302, 7.055], [4.013, 10.39, 4.012], [1.978, 1.711, 6.683], [10.647, 4.006, 3.386], [0.212, 0.708, 4.918], [3.062, 10.398, 6.543], [8.15, 6.741, 2.697], [1.05, 0.503, 10.862], [5.492, 5.711, 1.994], [4.428, 8.376, 5.646], [4.488, 1.828, 3.906], [6.731, 3.893, 3.597], [8.628, 9.272, 2.234], [1.015, 7.609, 8.149], [6.531, 2.941, 6.075], [3.839, 7.452, 0.74], [6.115, 8.272, 1.917], [8.934, 10.63, 4.949], [8.422, 7.66, 7.557], [10.776, 8.425, 3.604], [10.993, 9.958, 1.443], [9.388, 11.034, 10.765], [3.134, 2.9, 1.82], [1.947, 5.279, 7.368], [0.189, 9.365, 9.963], [2.549, 2.548, 10.475], [5.543, 1.977, 11.003], [8.736, 2.367, 4.454], [5.794, 3.086, 8.566], [7.899, 6.401, 0.139], [7.178, 8.71, 4.293], [8.696, 4.524, 5.375], [7.02, 9.754, 6.631], [10.928, 9.451, 6.049], [3.977, 7.45, 3.265], [5.825, 5.896, 9.804], [10.398, 5.719, 7.446], [0.614, 6.962, 5.617], [0.866, 3.963, 1.051], [9.525, 4.802, 1.268], [4.022, 3.742, 6.624], [6.466, 0.166, 4.492], [4.103, 4.302, 3.707], [1.396, 7.122, 10.727], [5.723, 6.117, 4.606], [5.947, 8.139, 8.427], [10.04, 7.092, 9.602]], "Si": [[10.253, 10.944, 5.931], [5.122, 0.385, 3.618], [10.196, 8.751, 2.148], [1.064, 2.013, 5.394], [8.979, 6.281, 1.345], [10.926, 10.545, 11.008], [9.897, 3.575, 4.722], [4.866, 7.231, 1.931], [4.367, 7.02, 4.773], [7.421, 10.093, 5.116], [0.404, 7.816, 9.646], [0.762, 6.382, 7.113], [7.328, 8.821, 7.905], [2.361, 3.634, 0.582], [5.547, 4.969, 3.439], [7.54, 3.415, 4.915], [7.302, 5.373, 10.152], [2.929, 6.623, 10.784], [5.253, 2.784, 7.069], [6.556, 2.571, 9.902], [3.103, 0.723, 7.29], [2.535, 0.924, 10.374], [10.522, 3.595, 1.767], [7.923, 11.006, 10.064], [3.38, 2.896, 3.413], [9.26, 6.49, 8.312], [5.309, 0.472, 0.479], [7.486, 8.232, 2.789], [5.046, 6.841, 8.753], [3.449, 5.245, 6.737], [0.519, 8.453, 4.987], [3.372, 9.549, 5.223]]}}, "run_times": ["melt and quench on the learned potential PET-MAD-S 1.6 (with VASP's single points, to correct its pressure), 4 runs (99 to 102 atoms): 4,006 to 8,497 s each on 4 vCPUs (AMD EPYC, Intel Xeon).", "r²SCAN+rVV10 relaxation in VASP, 6 runs (99 to 102 atoms): 302 to 2,303 s each on 16 vCPUs (AMD EPYC, Intel Xeon).", "r²SCAN response to a field in VASP, 4 runs (99 to 102 atoms): 819 to 1,619 s each on 16 vCPUs (AMD EPYC, Intel Xeon).", "r²SCAN response to a field in VASP (again, by damped steps, as the Born charges had missed their sum rule), 3 runs (99 to 102 atoms): 1,059 to 3,161 s each on 16 vCPUs (AMD EPYC, Intel Xeon).", "r²SCAN+rVV10 force constants in VASP, 4 runs (99 to 102 atoms): 757 to 1,441 s each on 16 vCPUs (AMD EPYC).", "r²SCAN+rVV10 elastic constants in VASP, 6 runs (99 to 102 atoms): 1,124 to 2,018 s each on 16 vCPUs (AMD EPYC, Intel Xeon).", "HSE06 levels in VASP, 4 runs (99 to 102 atoms): 102 to 209 s each on 16 vCPUs (AMD EPYC).", "r²SCAN optical spectrum in VASP, 4 runs (99 to 102 atoms): 504 to 681 s each on 16 vCPUs (AMD EPYC, Intel Xeon).", "melt and quench on the learned potential PET-MAD-S 1.6, 2 runs (99 atoms): 2,858 to 9,451 s each on 4 vCPUs (AMD EPYC, Intel Xeon)."]}